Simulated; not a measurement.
{"subject": "A step of wet etching: the Si–N bond of Si(OH)₃–NH₂, attacked in water by HF, with no further water molecules", "context": "The cluster is a free molecule that stands for one site of silicon nitride, with no lattice to hold it. The etchant is met in dilute HF. Clusters and etchants are crossed systematically, so this needn't be a workable etch, and one step's rate isn't a film's etch rate.", "cluster_smiles": "O[Si:1](O)(O)[NH2:2]", "etchant_smiles": "[FH:3]", "numbered_atoms": "1 is the centre, 2 leaves it, and 3 or an atom like it attacks. Protons on N, O, S and halogens are free to move, so the names are of the starting forms.", "total_charge": 0, "method": {"search": "A learned potential (OrbMol-v2), with a correction for the solvent that we fitted to DFT, searched at random for the complexes, intermediates and saddles, with protons passing directly or by way of the other molecules. It kept only paths on which the named etchant breaks the named bond, though a water may bind the centre too, and which leave the cluster's other bonds whole. So an attack by another of the molecules, on another bond or on a capping group may be faster. Most of that search ran on a quicker network that we taught to copy the potential, which then refined the lowest. All structures are closed shells, so no path by way of radicals, or of the solid's own electrons and holes, was searched.", "structures_and_vibrations": "B3LYP-D4 in PySCF, in a C-PCM continuum of water with SMD's radii (but at least 2 Å for metals), then converged the lowest candidates, followed each saddle downhill to both its ends by relaxations in short steps, and gave the vibrations, by differences of its forces. Its basis is def2-SVP on H to F, and def2-TZVP on heavier atoms without the main groups' f functions, with diffuse functions on N, chalcogens and halogens. Every structure, vibration and energy here is from DFT or beyond. ", "energies": "Final energies are single points by PySCF, in the def2-TZVPD basis with density fitting, in SMD's continuum of water at 25 °C, with SMD18's radii for Br and I and at least 2 Å for each metal. Elements past Kr have def2's scalar-relativistic core potentials, and there is no other relativity, no spin–orbit coupling and no counterpoise correction. The second continuum is C-PCM, with 1.2 times the van der Waals radii (1.32 Å for H, and at least 2.4 Å for metals) and no surface tensions. The values in a vacuum are on the same structures. There most ions with two or more negative charges don't bind their last electrons, which only the basis holds in. CCSD(T) is a composite estimate of its basis limit in a vacuum, with ωB97M-V's solvation energy added: Hartree–Fock in quadruple zeta, MP2's correlation extrapolated from triple and quadruple zeta (both by PySCF), and Psi4's DLPNO-CCSD(T) less its local MP2 in triple zeta, with its normal cut-offs, but for a tight one on pairs and looser ones on triples. The bases are jun-cc-pV(n+d)Z for H, B to F and Al to Cl, cc-pwCVnZ for the d block, and aug-cc-pwCVnZ less its highest diffuse shell for the heavier p block, with core potentials from Cu on. The d block's outer cores and the heavier p block's d shells are correlated, and other cores are frozen. On 14 small reactions of ours, the local approximation was 0.014 eV (0.6% of their mean size) from canonical CCSD(T) on average, and at most 0.04 eV (3%), and bound every complex a little too weakly.", "charges_and_bond_orders": "Charges, Wiberg's bond orders (both in intrinsic atomic orbitals) and frontier levels are ωB97M-V's in SMD. Atoms are numbered by their lines in that point's own structure, and angles are in degrees.", "free_energies": "A free energy adds to each method's energy the zero-point and thermal terms of a rigid rotor and harmonic oscillator, with Grimme's free-rotor entropy for soft modes, at 1 mol/L. Each state is the lowest arrangement that was found for it, with no symmetry number or entropy of conformers, so values are for one bond. Changes of conformer and of hydrogen bonds, the moves of protons away from an intermediate's centre or within the reactants' and products' complexes, and a metal's uptake of water are all taken to be fast.", "barriers_and_rates": "The barrier is the largest rise in free energy along the path, from the separate reactants, their complex, or any intermediate that is reached before that rise's top. B3LYP-D4, with estimated thermal terms, judges which minima off the path are so reached. But where such a minimum seemed deep enough to raise the barrier, and its way in lay within about 30 kJ/mol of that top, ωB97M-V at 25 °C settles it for all methods. Every method's barrier is along the path that is lowest by ωB97M-V, which needn't be its own lowest. Rates are Eyring's, with no tunnelling or recrossing. The continuum is that of pure water at 25 °C at every temperature, which is a rough stand-in for a hot or concentrated bath, and its own entropy is counted in the energy. Bringing molecules together costs a gas's entropy here, so a barrier from the separate reactants probably grows too fast with temperature, by roughly 15 kJ/mol in 100 K, and these rates give no reliable activation energy."}, "known_errors": "These calculations missed their check against measurements, in every method. On 31 measured rates of molecules in water, ωB97M-V's barriers are 13 kJ/mol (17%) off on average, which is over a hundredfold in rate. It orders 49 of 53 clearly different pairs of molecules' rates rightly, but its differences are about as far off as the measured ones are large. Against 19 etch rates of Si, Ge and their compounds, each taken as one site's barrier, it's 27 kJ/mol (30%) off, and orders only 16 of 21 clear pairs rightly, so it doesn't predict selectivities. Its 22 activation energies are 30 kJ/mol (51%) too low on average. No molecule tested an oxidation, fluoride's attack on Si, or any bond of Si or Ge but Si–O, and nothing tested HfO₂, ZrO₂, a low-k film or any III–V compound but AlN. For Si–N bonds, ωB97M-V's barriers are 38 kJ/mol (40%) too low on average against six etch rates of silicon nitride, and they wrongly make it faster than silica in dilute HF. In our own tests, three new searches in place of the one, with an earlier and less thorough way of following them up, moved 102 barriers by 4 kJ/mol (6%) on average, 13 of them by over 10, and by at most 26. Converging and vibrating the structures again in a triple-zeta basis on every atom moved 21 smaller cases' barriers by 1.2 kJ/mol (1.4%) on average, and by at most 4. The forces leave out the grid's response. Adding it, on a finer grid, moved 34 structures' free energies by 0.3 kJ/mol on average (0.4% of a typical barrier), and by at most 3.", "separate_reactants": {"about": "The zero of every level is the cluster alone at 1 mol/L, and the etchant together with its waters at 1 mol/L, each in the continuum.", "cluster": {"centre": "Si2", "centre's_charge": 1.91, "centre's_neighbours": [{"atoms": "Si2–N1", "group": "NH₂, which leaves", "length_ang": 1.694, "bond_order": 0.83, "charge": -1.07, "hydrogen_bonds_accepted": 0}, {"atoms": "Si2–O3", "group": "OH", "length_ang": 1.649, "bond_order": 0.73, "charge": -0.92, "hydrogen_bonds_accepted": 0, "angle_from_the_leaving_atom": 118}, {"atoms": "Si2–O4", "group": "OH", "length_ang": 1.646, "bond_order": 0.74, "charge": -0.92, "hydrogen_bonds_accepted": 0, "angle_from_the_leaving_atom": 104}, {"atoms": "Si2–O5", "group": "OH", "length_ang": 1.644, "bond_order": 0.73, "charge": -0.92, "hydrogen_bonds_accepted": 0, "angle_from_the_leaving_atom": 111}], "highest_filled_eV": -10.012, "lowest_empty_eV": 0.642}, "etchant_with_its_waters": {"molecules": "HF", "highest_filled_eV": -14.328}}, "mechanism": "associative: the centre takes a new group, and the bond breaks afterwards", "lowest_path_found": [{"point": "the reactants' complex", "molecules": "SiH₅NO₃ + HF", "free_energy_at_25_C_kJ_per_mol": {"ωB97M-V": 1.5, "PBE0-D3(BJ)": -7.1, "r²SCAN-D4": -11.5, "LC-ωPBE-D3(BJ)": -3.7, "CCSD(T)": 5.4, "ωB97M-V in C-PCM": 5.7}, "energy_without_thermal_terms_by_ωB97M-V_kJ_per_mol": -38.5, "centre": "Si2", "centre's_charge": 1.92, "centre's_neighbours": [{"atoms": "Si2–N5", "group": "NH₃, which leaves", "length_ang": 1.858, "bond_order": 0.5, "charge": -0.8, "hydrogen_bonds_accepted": 0}, {"atoms": "Si2–O1", "group": "OH", "length_ang": 1.634, "bond_order": 0.75, "charge": -0.92, "hydrogen_bonds_accepted": 0, "angle_from_the_leaving_atom": 103}, {"atoms": "Si2–O3", "group": "OH", "length_ang": 1.633, "bond_order": 0.75, "charge": -0.92, "hydrogen_bonds_accepted": 0, "angle_from_the_leaving_atom": 103}, {"atoms": "Si2–O4", "group": "O", "length_ang": 1.565, "bond_order": 1.03, "charge": -1.05, "hydrogen_bonds_accepted": 1, "angle_from_the_leaving_atom": 105}]}, {"point": "saddle 1", "what": "Between the two ends of its descents, Si2–F6 forms.", "unstable_mode_per_cm": "125i", "that_mode_mostly_changes": ["Si2–F6"], "free_energy_at_25_C_kJ_per_mol": {"ωB97M-V": 16.9, "PBE0-D3(BJ)": 17.0, "r²SCAN-D4": 9.3, "LC-ωPBE-D3(BJ)": 16.1, "CCSD(T)": 25.6, "ωB97M-V in C-PCM": 19.8}, "energy_without_thermal_terms_by_ωB97M-V_kJ_per_mol": -33.0, "centre": "Si2", "centre's_charge": 1.95, "centre's_neighbours": [{"atoms": "Si2–N5", "group": "NH₃, which leaves", "length_ang": 1.834, "bond_order": 0.53, "charge": -0.81, "hydrogen_bonds_accepted": 0}, {"atoms": "Si2–O1", "group": "OH", "length_ang": 1.624, "bond_order": 0.78, "charge": -0.91, "hydrogen_bonds_accepted": 0, "angle_from_the_leaving_atom": 109}, {"atoms": "Si2–O3", "group": "OH", "length_ang": 1.631, "bond_order": 0.76, "charge": -0.91, "hydrogen_bonds_accepted": 0, "angle_from_the_leaving_atom": 105}, {"atoms": "Si2–O4", "group": "OH", "length_ang": 1.627, "bond_order": 0.78, "charge": -0.92, "hydrogen_bonds_accepted": 0, "angle_from_the_leaving_atom": 109}, {"atoms": "Si2–F6", "group": "F", "length_ang": 2.47, "bond_order": 0.12, "charge": -0.82, "hydrogen_bonds_accepted": 0, "angle_from_the_leaving_atom": 73}]}, {"point": "intermediate 1", "what": "an adduct", "molecules": "SiH₆NO₃F", "free_energy_at_25_C_kJ_per_mol": {"ωB97M-V": -74.4, "PBE0-D3(BJ)": -72.5, "r²SCAN-D4": -81.5, "LC-ωPBE-D3(BJ)": -74.3, "CCSD(T)": -72.5, "ωB97M-V in C-PCM": -71.1}, "energy_without_thermal_terms_by_ωB97M-V_kJ_per_mol": -133.5, "centre": "Si2", "centre's_charge": 1.92, "centre's_neighbours": [{"atoms": "Si2–N5", "group": "NH₃, which leaves", "length_ang": 1.953, "bond_order": 0.42, "charge": -0.77, "hydrogen_bonds_accepted": 0}, {"atoms": "Si2–O1", "group": "OH", "length_ang": 1.67, "bond_order": 0.7, "charge": -0.93, "hydrogen_bonds_accepted": 0, "angle_from_the_leaving_atom": 87}, {"atoms": "Si2–O3", "group": "OH", "length_ang": 1.67, "bond_order": 0.7, "charge": -0.93, "hydrogen_bonds_accepted": 0, "angle_from_the_leaving_atom": 87}, {"atoms": "Si2–O4", "group": "OH", "length_ang": 1.67, "bond_order": 0.7, "charge": -0.93, "hydrogen_bonds_accepted": 0, "angle_from_the_leaving_atom": 87}, {"atoms": "Si2–F6", "group": "F", "length_ang": 1.711, "bond_order": 0.51, "charge": -0.65, "hydrogen_bonds_accepted": 0, "angle_from_the_leaving_atom": 180}]}, {"point": "saddle 2", "what": "Between the two ends of its descents, Si2–N5 breaks.", "unstable_mode_per_cm": "151i", "that_mode_mostly_changes": ["Si2–N5"], "free_energy_at_25_C_kJ_per_mol": {"ωB97M-V": -54.7, "PBE0-D3(BJ)": -50.7, "r²SCAN-D4": -60.5, "LC-ωPBE-D3(BJ)": -48.0, "CCSD(T)": -53.1, "ωB97M-V in C-PCM": -55.9}, "energy_without_thermal_terms_by_ωB97M-V_kJ_per_mol": -94.4, "centre": "Si2", "centre's_charge": 1.99, "centre's_neighbours": [{"atoms": "Si2–N5", "group": "NH₃, which leaves", "length_ang": 2.78, "bond_order": 0.11, "charge": -0.85, "hydrogen_bonds_accepted": 0}, {"atoms": "Si2–O1", "group": "OH", "length_ang": 1.633, "bond_order": 0.75, "charge": -0.91, "hydrogen_bonds_accepted": 0, "angle_from_the_leaving_atom": 79}, {"atoms": "Si2–O3", "group": "OH", "length_ang": 1.63, "bond_order": 0.76, "charge": -0.91, "hydrogen_bonds_accepted": 0, "angle_from_the_leaving_atom": 79}, {"atoms": "Si2–O4", "group": "OH", "length_ang": 1.634, "bond_order": 0.75, "charge": -0.92, "hydrogen_bonds_accepted": 0, "angle_from_the_leaving_atom": 77}, {"atoms": "Si2–F6", "group": "F", "length_ang": 1.623, "bond_order": 0.59, "charge": -0.6, "hydrogen_bonds_accepted": 0, "angle_from_the_leaving_atom": 178}]}, {"point": "the products' complex", "molecules": "SiH₂O₃F⁻ + NH₄⁺", "free_energy_at_25_C_kJ_per_mol": {"ωB97M-V": -66.8, "PBE0-D3(BJ)": -71.8, "r²SCAN-D4": -82.3, "LC-ωPBE-D3(BJ)": -66.7, "CCSD(T)": -65.0, "ωB97M-V in C-PCM": -60.3}, "energy_without_thermal_terms_by_ωB97M-V_kJ_per_mol": -108.9, "centre": "Si2", "centre's_charge": 1.94, "centre's_neighbours": [{"atoms": "Si2–N5", "group": "NH₄, which leaves", "length_ang": 3.681, "bond_order": 0, "charge": -0.64, "hydrogen_bonds_accepted": 0}, {"atoms": "Si2–O1", "group": "OH", "length_ang": 1.653, "bond_order": 0.71, "charge": -0.94, "hydrogen_bonds_accepted": 0}, {"atoms": "Si2–O3", "group": "OH", "length_ang": 1.652, "bond_order": 0.71, "charge": -0.93, "hydrogen_bonds_accepted": 0}, {"atoms": "Si2–O4", "group": "O", "length_ang": 1.57, "bond_order": 1.02, "charge": -1.13, "hydrogen_bonds_accepted": 1}, {"atoms": "Si2–F6", "group": "F", "length_ang": 1.63, "bond_order": 0.58, "charge": -0.61, "hydrogen_bonds_accepted": 0}]}], "barrier": {"at_25_C_kJ_per_mol": {"ωB97M-V": 19.8, "PBE0-D3(BJ)": 24.1, "r²SCAN-D4": 21.0, "LC-ωPBE-D3(BJ)": 26.2, "CCSD(T)": 25.6, "ωB97M-V in C-PCM": 19.8}, "range_over_the_methods_kJ_per_mol": 6.4, "that_range_as_percent_of_ωB97M-V's_barrier": 32, "by_ωB97M-V_it_runs": "from intermediate 1 to saddle 2", "its_parts_by_ωB97M-V_kJ_per_mol": {"energy_in_a_vacuum": 37.1, "the_continuum": 2.0, "zero_point_energy": -13.7, "thermal_enthalpy": 3.9, "minus_T_times_entropy": -9.4}, "the_same_rise_by_the_structures'_B3LYP-D4_kJ_per_mol": 17.3}, "rates": [{"celsius": 25, "barrier_by_ωB97M-V_kJ_per_mol": 19.8, "log10_of_the_rate_per_second_with_1_mol_per_L_of_etchant": {"ωB97M-V": 9.3, "PBE0-D3(BJ)": 8.6, "r²SCAN-D4": 9.1, "LC-ωPBE-D3(BJ)": 8.2, "CCSD(T)": 8.3, "ωB97M-V in C-PCM": 9.3}}, {"celsius": 80, "barrier_by_ωB97M-V_kJ_per_mol": 23.6, "log10_of_the_rate_per_second_with_1_mol_per_L_of_etchant": {"ωB97M-V": 9.4, "PBE0-D3(BJ)": 9.2, "r²SCAN-D4": 9.7, "LC-ωPBE-D3(BJ)": 9.2, "CCSD(T)": 8.1, "ωB97M-V in C-PCM": 8.9}}], "net_reaction": {"about": "That bond's reaction with the neutral reagent, between separate molecules in the continuum with no explicit water, each at 1 mol/L but for water, which is pure. Against eight measured equilibria, ωB97M-V's net reactions are 28 kJ/mol (109%) too favourable for the four in which HF replaces a borate's OH, and 6 (47%) off on average for the rest. Against the NBS tables (Wagman et al., J. Phys. Chem. Ref. Data 11, Suppl. 2, 1982), ωB97M-V in SMD hydrates a lone HF 14 kJ/mol (43%) too weakly, and a water 4 kJ/mol (16%) too strongly, which by itself makes the side with HF too high.", "smiles": "F + N[Si](O)(O)O >> N + O[Si](O)(O)F", "free_energy_at_25_C_kJ_per_mol": {"ωB97M-V": -78.5, "PBE0-D3(BJ)": -75.1, "r²SCAN-D4": -83.5, "LC-ωPBE-D3(BJ)": -74.2, "CCSD(T)": -80.0, "ωB97M-V in C-PCM": -81.8}, "energy_without_thermal_terms_by_ωB97M-V_kJ_per_mol": -76.3}, "starts_in_the_search": 15764, "series": ["Si–NH₂, with NH₂ or OH on the centre, in which what changes is the number of OH groups on the centre", "Si(OH)₃ bound to N, in which what changes is the group that leaves", "M(OH)₃–NH₂, in which what changes is the element M", "Si(OH)₃–NH₂ with each etchant"], "structures_ang": {"the separate cluster": ["N -0.417 1.092 0.897", "Si 0.075 -0.104 -0.197", "O 1.586 -0.743 -0.027", "O -1.065 -1.280 -0.042", "O 0.206 0.508 -1.717", "H -0.840 0.843 1.788", "H 0.068 1.985 0.951", "H 1.810 -1.150 0.822", "H -0.874 -2.156 -0.409", "H -0.549 1.004 -2.066"], "the reactants' complex": ["O 1.434 0.971 -0.510", "Si 0.199 -0.076 -0.295", "O 0.029 -0.744 -1.776", "O 0.161 -0.988 0.976", "N -1.287 1.030 -0.152", "F 1.847 -2.188 2.121", "H 1.821 1.407 0.263", "H -0.503 -1.549 -1.870", "H 1.103 -1.648 1.596", "H -1.375 1.686 -0.940", "H -2.166 0.497 -0.115", "H -1.261 1.601 0.704"], "saddle 1": ["O 1.200 -0.745 1.222", "Si -0.125 -0.522 0.309", "O -0.423 -2.012 -0.283", "O -1.517 0.053 0.925", "N 0.322 0.483 -1.158", "F 0.438 1.736 1.135", "H 1.465 0.119 1.596", "H -1.265 -2.194 -0.728", "H -1.347 0.951 1.278", "H -0.439 0.582 -1.843", "H 0.550 1.421 -0.783", "H 1.141 0.127 -1.669"], "intermediate 1": ["O 1.303 1.092 -0.074", "Si 0.344 -0.270 0.043", "O -0.199 -1.020 -1.347", "O -0.305 -0.701 1.520", "N -1.184 0.931 -0.147", "F 1.683 -1.322 0.210", "H 2.253 0.914 -0.015", "H 0.350 -1.762 -1.638", "H 0.210 -1.365 2.001", "H -1.155 1.455 -1.027", "H -2.074 0.425 -0.134", "H -1.226 1.623 0.608"], "saddle 2": ["O 1.413 -0.106 1.136", "Si -0.174 0.280 1.113", "O -0.603 1.697 0.432", "O -1.226 -0.931 0.801", "N 0.263 -0.248 -1.581", "F -0.396 0.617 2.685", "H 1.806 -0.333 0.280", "H -0.478 1.759 -0.526", "H -1.405 -1.569 1.508", "H -0.659 -0.225 -2.024", "H 0.571 -1.223 -1.630", "H 0.889 0.282 -2.193"], "the products' complex": ["O 0.839 -0.633 -1.372", "Si -0.516 0.309 -1.283", "O -0.353 1.632 -2.259", "O -0.910 0.570 0.213", "N 0.237 -0.587 2.207", "F -1.668 -0.498 -2.107", "H 1.217 -0.806 -2.247", "H 0.224 2.343 -1.944", "H -0.256 -0.090 1.337", "H 1.227 -0.326 2.254", "H -0.216 -0.308 3.084", "H 0.174 -1.606 2.118"]}, "run_times": ["search by a learned potential (OrbMol-v2) plus a model of solvation (12 atoms): 695 s on 16 vCPUs (AMD EPYC).", "convergence of saddles, with the descents to their ends, by B3LYP-D4 in C-PCM water, in PySCF, 2 runs (12 atoms): 168 to 233 s each on 4 vCPUs (AMD EPYC).", "relaxation of the lowest candidates by B3LYP-D4 in C-PCM water, in PySCF, 7 runs (2 to 12 atoms): 12 to 177 s each on 4 vCPUs (AMD EPYC, Intel Xeon).", "vibrations by B3LYP-D4 in C-PCM water, in PySCF, 9 runs (2 to 12 atoms): 7 to 234 s each on 4 vCPUs (AMD EPYC).", "search by a learned potential (OrbMol-v2) plus a model of solvation, 4 runs (2 to 10 atoms): 11 to 237 s each on 4 vCPUs (AMD EPYC).", "def2-TZVPD single points in PySCF, in four functionals in SMD water, and in ωB97M-V also in C-PCM and a vacuum, 9 runs (2 to 12 atoms): 11 to 164 s each on 4 vCPUs (AMD EPYC, Intel Xeon)."]}